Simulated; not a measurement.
{"formula": "CmRhIr", "space_group": "Imma", "property": "electric field gradients and quadrupole couplings", "method": {"name": "r²SCAN", "program": "dft", "known_error": "These runs use the DFT code's usual PAW data, as the ground state did."}, "notes": ["The gradients are for atoms at rest. Vzz is the tensor's principal value of largest size. A coupling is the size of eQVzz/h, for the isotope's tabulated quadrupole moment Q (Stone, IAEA, INDC(NDS)-0833, 2021).", "Spin–orbit coupling is left out, which can move the gradients at and beside Cm and Ir. In our tests it moved some heavy elements' by next to nothing, and Bi's in Bi₂Se₃ by over half.", "The gradients are those of the magnetic state, whose order, uneven filling of the orbitals or slight distortion can give a site a gradient or an asymmetry that the structure's symmetry forbids. Where it makes a site's atoms differ, the largest is given. An NQR line leaves out the hyperfine field of that order, which would split it.", "The remaining notes are on the crystal's structure and ground state.", "Nearly all the compounds of Cm from which the hull is built are copies of like elements' compounds, so a missing competing phase is likelier than usual.", "r²SCAN can choose the wrong magnetic order in a metal."], "caution": "Some of these results are doubtful; see the notes after them.", "values": {"sites": {"Cm": {"Vzz_1e21_V_per_m2": null}, "Rh": {"Vzz_1e21_V_per_m2": -8.11, "asymmetry": 0.06}, "Ir": {"Vzz_1e21_V_per_m2": -21.2, "asymmetry": 0.17, "Vzz_axis": "at 31° to its shortest bond (to Ir)", "isotope": "191Ir", "quadrupole_coupling_size_MHz": 419, "highest_NQR_line_MHz": 210}}}, "structure": {"cell": {"a": 5.345, "b": 5.341, "c": 7.59}, "sites": [["Cm", "4e", 0, 0.25, 0.624], ["Rh", "4a", 0, 0, 0], ["Ir", "4c", 0.25, 0.25, 0.25]], "relaxed_in": "r²SCAN", "starting_structure": "a guess, made by putting other elements into another crystal's structure, with its cell estimated from like compounds, by learned potentials and a fit to DFT's volumes"}, "ground_state": {"method": "r²SCAN", "program": "dft", "energy_above_hull_meV_per_atom": 0, "magnetic_order": "ferromagnetic"}, "notes_on_the_results": {"notes": ["In 10²¹ V/m², Vzz comes out as −3.08 (asymmetry 0.99) at Cm. That isn't given as a value, since the f shell may be partly filled, and this calculation can't be relied on for which of its orbitals are filled.", "By Löwdin's projections in the DFT code, Ir's d orbitals hold 7.94 electrons, and dxy + dx²−y² − (dxz + dyz)/2 − dz² is +0.22, with z along the axis of Vzz. These counts move charge from anions to cations, so they compare only between sites with like neighbours, and to about 0.03 electron. A positive imbalance makes Vzz more positive, but uneven p orbitals, which aren't counted, often outweigh it.", "The gradient at Ir is less sure than the known error says.", "At Rh, a coarser mesh of k-points may change the gradient by up to a quarter, or by 0.04 × 10²¹ V/m² where it is small.", "Where the asymmetry is near 1, Vzz's sign and axis say little."]}, "run_times": {"this_property": ["r²SCAN single point with electric field gradients (6 atoms, 15×15×15 k-mesh, spin-polarised): 90 s on 16 vCPUs (Intel Xeon).", "r²SCAN single point with electric field gradients on a coarser k-mesh as a check (6 atoms, 12×12×12 k-mesh, spin-polarised): 2.4 min on 4 vCPUs (Intel Xeon).", "r²SCAN single point (6 atoms, 10×10×10 k-mesh, spin-polarised): 48 s on 16 vCPUs (Intel Xeon).", "Together these used 46 vCPU-minutes."]}}